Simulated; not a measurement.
{"formula": "Y5Ag4Ga", "space_group": "P4/mmm", "property": "electric field gradients and quadrupole couplings", "method": {"name": "r²SCAN", "program": "dft", "known_error": "In our tests on 74 crystals, 83 quadrupole couplings of various elements lay typically 10% from the measured ones, and within 25% four times in five, though small ones can be far off."}, "notes": ["The gradients are for atoms at rest. Vzz is the tensor's principal value of largest size. A coupling is the size of eQVzz/h, for the isotope's tabulated quadrupole moment Q (Stone, IAEA, INDC(NDS)-0833, 2021). A site's number counts its element's sites in the structure's order."], "structure": {"cell": {"a": 3.606, "c": 18.148}, "sites": [["Y", "1a", 0, 0, 0], ["Y", "2g", 0, 0, 0.2013], ["Y", "2g", 0, 0, 0.4029], ["Ag", "2h", 0.5, 0.5, 0.0996], ["Ag", "2h", 0.5, 0.5, 0.3022], ["Ga", "1d", 0.5, 0.5, 0.5]], "relaxed_in": "r²SCAN", "starting_structure": "a calculated one from the Alexandria database"}, "values": {"sites": {"Y1": {"Vzz_1e21_V_per_m2": -0.7, "asymmetry": 0.0}, "Y2": {"Vzz_1e21_V_per_m2": -1.82, "asymmetry": 0.0}, "Y3": {"Vzz_1e21_V_per_m2": 0.27, "asymmetry": 0.0}, "Ag1": {"Vzz_1e21_V_per_m2": null}, "Ag2": {"Vzz_1e21_V_per_m2": 1.33, "asymmetry": 0.0}, "Ga": {"Vzz_1e21_V_per_m2": -2.89, "asymmetry": 0.0, "Vzz_axis": "along c", "isotope": "69Ga", "quadrupole_coupling_size_MHz": 12.0, "highest_NQR_line_MHz": 5.98}}}, "ground_state": {"method": "r²SCAN", "program": "dft", "energy_above_hull_meV_per_atom": 17, "magnetic_order": "none"}, "notes_on_the_results": {"notes": ["In 10²¹ V/m², Vzz comes out as +0.13 (asymmetry 0.00) at Ag1. That isn't given as a value, since it changes much with the k-points.", "By Löwdin's projections, Ga's p orbital along the axis of Vzz holds 0.96 electrons, and the two across it 0.79 each on average. These counts move charge from anions to cations, so they compare only between sites with like neighbours, and to about 0.03 electron. In our tests an imbalance of under 0.2 electron followed the gradient poorly.", "At Y1, Y2, Y3 and Ag2, a coarser mesh of k-points may change the gradient by up to a quarter, or by 0.04 × 10²¹ V/m² where it is small."]}, "run_times": {"this_property": ["r²SCAN single point with electric field gradients (10 atoms, 1,734 k-points): 19 s on 16 vCPUs (AMD EPYC).", "r²SCAN single point with electric field gradients (10 atoms, 784 k-points): 40 s on 4 vCPUs (AMD EPYC).", "r²SCAN single point (10 atoms, 392 k-points): 35 s on 4 vCPUs (AMD EPYC).", "Together these used 10 vCPU-minutes."]}}